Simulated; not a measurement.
{"material": "amorphous Ti₄₈La₃₂Nb₂₀ oxide", "nominal_atomic_percent": {"La": 10.88, "Nb": 6.8, "O": 65.99, "Ti": 16.33}, "how_its_cells_were_made": "The learned potential PET-MAD-S 1.6 cooled 6 melts of about 102 atoms (starting temperature 3300 to 4100 K) at 72 to 91 K/ps, with its pressure corrected to DFT's, to 45% of their starting temperature, and then to 300 K in a few ps. VASP, in r²SCAN+rVV10 without spin, then relaxed each glass's atoms and volume at 0 K. Springs kept the hot anions from pairing. So fast a quench leaves more disorder than a real glass has, and the composition may really crystallise or unmix.", "cell": "Number 1 of 6. One cell's values scatter about the glass's.", "atoms_in_the_cell": {"La": 11, "Nb": 7, "O": 66, "Ti": 16}, "structure": {"method": "A learned potential's quench, last relaxed in r²SCAN+rVV10 by our DFT code.", "cubic_cell_side_angstrom": 10.957, "positions_angstrom": {"La": [[2.31, 4.8, 8.72], [6.69, 5.95, 9.51], [1.61, 7.46, 5.6], [3.54, 0.64, 3.02], [10.86, 1.29, 4.98], [10.37, 7.61, 8.65], [2.53, 3.8, 4.8], [7.51, 0.44, 2.0], [5.97, 9.8, 9.02], [0.55, 9.23, 1.05], [6.57, 6.04, 2.76]], "Nb": [[5.83, 2.97, 4.84], [3.17, 7.79, 9.86], [1.23, 2.27, 1.09], [9.42, 8.98, 3.91], [4.93, 5.97, 6.35], [10.14, 5.22, 0.28], [4.65, 9.12, 5.38]], "O": [[1.42, 2.77, 9.96], [5.38, 10.13, 2.22], [3.06, 4.49, 1.06], [4.44, 2.81, 3.59], [6.21, 7.17, 7.41], [1.89, 7.1, 8.54], [9.9, 9.67, 10.15], [4.31, 2.72, 6.29], [7.46, 10.18, 10.89], [7.79, 10.13, 4.1], [8.8, 5.84, 8.13], [3.16, 1.88, 0.96], [10.91, 6.12, 6.55], [4.2, 3.25, 9.39], [4.86, 0.18, 5.24], [7.76, 0.25, 8.45], [6.61, 1.43, 4.02], [8.75, 0.73, 6.1], [6.45, 9.61, 6.36], [4.17, 6.26, 9.5], [5.86, 4.41, 0.37], [7.39, 3.93, 4.24], [9.98, 1.42, 8.6], [0.46, 5.93, 1.78], [2.76, 9.86, 1.67], [8.64, 7.23, 3.48], [4.33, 6.9, 2.18], [9.15, 9.37, 1.94], [9.42, 1.84, 3.34], [6.69, 2.07, 6.47], [4.78, 0.92, 8.03], [3.75, 9.14, 8.59], [3.07, 9.94, 6.36], [9.01, 8.54, 5.83], [7.1, 7.26, 0.87], [5.12, 4.96, 4.76], [1.53, 9.29, 9.81], [8.46, 4.55, 10.57], [5.58, 4.64, 7.52], [9.82, 7.22, 0.13], [3.1, 5.37, 6.51], [10.84, 10.22, 4.02], [8.59, 1.58, 0.04], [7.8, 8.09, 9.4], [10.73, 3.52, 1.0], [3.89, 7.66, 6.35], [5.93, 7.55, 4.82], [2.3, 7.4, 0.61], [7.93, 5.98, 5.68], [1.43, 2.32, 2.99], [0.18, 5.33, 9.72], [5.79, 1.88, 0.32], [1.99, 0.67, 7.93], [9.28, 3.31, 6.77], [0.64, 9.09, 7.15], [8.94, 5.19, 2.12], [0.48, 0.67, 0.85], [7.08, 2.83, 8.86], [2.25, 5.82, 3.72], [4.71, 8.64, 10.87], [7.6, 3.01, 1.87], [2.33, 1.33, 5.21], [1.18, 3.14, 7.21], [10.22, 4.53, 4.25], [0.09, 7.72, 3.76], [3.7, 8.96, 3.86]], "Ti": [[1.98, 9.77, 8.11], [4.25, 8.82, 1.71], [4.44, 3.15, 0.25], [8.36, 1.97, 7.56], [8.28, 8.42, 0.21], [10.24, 6.07, 3.22], [0.79, 1.99, 8.5], [2.65, 6.01, 1.92], [7.11, 0.22, 5.45], [9.35, 5.19, 6.59], [7.4, 7.67, 6.02], [3.52, 0.83, 6.5], [8.86, 3.52, 3.16], [8.9, 0.19, 9.86], [7.33, 3.04, 0.08], [5.39, 2.67, 8.03]]}}, "density": {"method": "The volume that VASP's r²SCAN+rVV10 gave after the learned potential's quench.", "known_error": "It was 4% from the measured density (root mean square) in 45 oxide glasses and dense films.", "g_per_cm3": 5.05}, "thermal_conductivity": {"method": "Calculated by the harmonic theory of Allen and Feldman, in r²SCAN+rVV10 without spin, by our plane-wave PAW DFT code. That relaxed the cell's atoms again at its volume, to 0.003 eV/Å, and found its force constants by perturbation theory, at 500 eV and Γ. They were interpolated to 4×4×4 wavevectors, with the long-ranged forces of the Born charges. A mode's diffusivity sums its couplings to the others by the heat flux, and we gave that sum's delta function a Gaussian's standard deviation of 1.1 meV, which is four spacings of the lower half of the modes. The modes have Bose–Einstein statistics, and the structure is frozen at every temperature. Anharmonicity, the long free paths of sound waves, any electrons' heat and a film's interfaces are left out.", "known_error": "It usually reads low, and it failed its check on films. For about 55 bulk oxide glasses at room temperature, it gave a median 0.8 of the measured value, and 0.65 to 1.1 for eight in ten. About a quarter of those were measured as diffusivities, which we multiplied by our own heat capacities. For 19 oxide and nitride films the median was 0.8 too, but that range was 0.5 to 1.6, and it predicted the changes between one laboratory's films no better than assuming none. In–Zn and In–Ga–Zn oxides read 0.45 to 0.75, and no oxide of Hf or Zr could be checked. Other temperatures are nearly unchecked, and the cold values can be much lower still, as Si₃N₄'s was at 100 K.", "at_300_k_w_per_m_k": 0.831, "along_x_y_and_z_at_300_k_w_per_m_k": [0.776, 0.927, 0.789], "by_temperature_w_per_m_k": {"100 K": 0.403, "150 K": 0.564, "200 K": 0.683, "250 K": 0.769, "300 K": 0.831, "400 K": 0.909, "500 K": 0.953, "600 K": 0.979}}, "dielectric_response": {"method": "Perturbation theory in r²SCAN+rVV10 by our DFT code, on a shifted 2×2×2 mesh, with the ions' part from the harmonic modes at Γ. One soft mode can dominate that part in a cell.", "known_error": "These weren't themselves checked against measurements. In 356 oxide cells both constants were a median 2% above those of a method in VASP, whose static constant erred by about 25% against measured oxides. That one was 1.6 to 1.8 times too high for five of nine films with much La or Zr, and only 0.4 to 0.6 of the four highest measured constants, those of Nb₂O₅, SrTa₂O₆, LaLuO₃ and a bismuth borate.", "electronic_dielectric_constant": 4.81, "static_dielectric_constant": 26.0, "mean_born_charges_e": {"La": 4.5, "Nb": 5.99, "O": -2.55, "Ti": 4.82}}, "run_times": ["r²SCAN+rVV10 relaxation, perturbation theory with a field and Allen–Feldman sums in our DFT code (100 atoms): 542 s on 16 vCPUs (AMD EPYC)."]}